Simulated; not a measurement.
{"formula": "MgAg", "space_group": "Pm-3m", "property": "relaxed structure and ground state", "method": {"name": "vdW-DF2", "program": "VASP 6.6.1", "in_general": "The crystal is relaxed with density functional theory in VASP, a plane-wave PAW code, using vdW-DF2, a nonlocal van der Waals functional, with spin. DFT starts from a learned potential's guess (PET-MAD or PET-OMat) where that lies near the starting structure, and from the starting structure too where the guess goes far. A few collinear magnetic orders are tried wherever a moment survives, and the relaxation keeps the starting symmetry unless such an order lowers it. All this is at 0 K, for perfectly ordered crystals, without zero-point energy, spin–orbit coupling or a Hubbard U. VASP gives the energies, forces and stresses, and our own optimiser moves the atoms and the cell, with the stress corrected for the finite cutoff."}, "structure": {"cell": {"a": 3.407}, "sites": [["Mg", "1a", 0, 0, 0], ["Ag", "1b", 0.5, 0.5, 0.5]], "relaxed_in": "vdW-DF2", "starting_structure": "a measured one from the Crystallography Open Database", "before_relaxation": {"space_group": "Pm-3m", "cell": {"a": 3.311}, "sites": [["Mg", "1a", 0, 0, 0], ["Ag", "1b", 0.5, 0.5, 0.5]]}}, "values": {"volume_Å3_per_atom": 19.77, "density_g_per_cm3": 5.55, "formation_energy_eV_per_atom": -0.265, "band_gap_eV": 0.0, "magnetic_order": "none"}, "measured": ["Measured at an unlisted temperature: a = 3.311 Å (Matsuo et al., Scripta Metallurgica, 1978; COD 1509456). The relaxed volume is 8.9% larger."], "notes_on_the_results": {"notes": ["Relaxed MgAg: space group Pm-3m, 2 atoms in the primitive cell, 19.77 Å³ per atom, 5.55 g/cm³", "Neighbours: Mg has 8 Ag at 2.95 Å and 6 Mg at 3.41 Å. Ag has 8 Mg at 2.95 Å and 6 Ag at 3.41 Å.", "Formation energy: −0.265 eV per atom, from hcp Mg (space group P6_3/mmc) and fcc Ag (space group Fm-3m).", "Magnetism: no moments. No lower state came from starting with parallel spins.", "Band gap (vdW-DF2): none, so it is a metal. The density of states at the Fermi level, averaged over about 0.1 eV, is 0.30 per eV per atom."]}, "run_times": {"this_calculation": ["The learned potential PET-MAD, first guess at the structure, which DFT may not use (2 atoms): 14 s on 4 vCPUs (Intel Xeon).", "VASP, vdW-DF2 single point, 3 runs (2 atoms, light settings): from 13 s (108 k-points, spin-polarised) to 23 s (11×11×11 k-mesh, spin-polarised) on 16 vCPUs, summing to 50 s.", "The learned potential PET-OMat, finite-difference Hessian to precondition DFT's relaxation, 2 runs (2 atoms): 8 to 9 s each on 4 vCPUs (Intel Xeon).", "VASP, vdW-DF2 relaxation, 2 runs (2 atoms, 3 steps): 63 s (2,916 k-points) and 1.8 min (1,372 k-points) on 16 vCPUs.", "VASP, vdW-DF2 single point with band energies (2 atoms, 1,024 k-points, bands at 118 k-points): 1.8 min on 16 vCPUs (Intel Xeon).", "Together these used 90 vCPU-minutes."]}}